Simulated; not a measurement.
{"material": "Two layers of WSe₂, parallel, under a vertical pressure of 0.5 GPa", "series": ["Two layers of WSe₂, parallel: the vertical pressure changes"], "method": "Plane-wave PAW DFT in VASP, with static nuclei and a dipole correction, for a free-standing stack. It's relaxed in r²SCAN+rVV10 at 380 eV and 12×12 k-points, and again in each of rev-vdW-DF2, optB86b-vdW and LDA, on that method's own lattice. The lattice is the lone layer's. HSE06-D3(BJ) gives single points on the r²SCAN+rVV10 structures, at 350 eV and 9×9 k-points. Levels are generalised Kohn–Sham ones, on the mesh and the lines of symmetry, or for HSE06 on its mesh and at the main method's edges and valleys. Spin–orbit coupling is left out unless it's named, and starts with spin were tried in r²SCAN+rVV10. Each layer's type of structure is assumed, and it may never have been made in that form. The whole upper layer is shifted along the cell's long diagonal, and at each shift only its mean place in the plane is held. Each stacking keeps its symmetry, which in the hollows is threefold. Barriers and stresses are read from a Fourier series through those energies and slopes. The pressure is a constant force on the outermost atoms, whose work the energies include. Real bilayers switch by moving their walls, so the barrier gives no coercive field. The FFT grids are set by hand, so that compared runs share them, and VASP warns wherever one is under its accurate size.", "definitions": "In the eclipsed stacking the facing anions lie over each other, and the hollow ones are a third and two thirds of the cell's long diagonal from it. A stacking's letters are its planes' sites from the bottom, with capitals for the anions and a space between layers. Two layers are parallel if the sites run the same way from the first plane of each to its second. The binding energy is against the layers alone on the same lattice, per area of one interface, and a spacing is between the facing planes of atoms. The potential's step is the electrostatic potential in the vacuum above less that below, and so is positive where the dipole points up. An electron's vacuum level is that much higher below than above. The polarisation is the dipole per area, which is ε₀ times the step. The moved electrons are those that cross the middle of a gap as the layers are put together.", "known_errors": ["Against measurements, r²SCAN+rVV10's mean absolute error, as a share of their mean, is 16% for the steps of BN's and four dichalcogenides' parallel stacks of 2 to 6 layers (chiefly Wang et al., arXiv:2108.07659, and Cao et al., arXiv:2407.20303; 14 values, mostly too low; 18% in changes between like cases, with 13 of 16 the right way; mark met); 2.8% for a BN bilayer's steps up to 1.7 GPa (arXiv:2609.30491; 5 values, mostly too high; 13% in changes between like cases, with 10 of 10 the right way; mark met); 6% for the splittings at K between the layers of WSe₂ (2 values; 36% in changes between like cases, with 1 of 1 the right way; mark met); 7% for bilayers' shear modes (10 values, mostly too low; 29% in changes between like cases, with 4 of 4 the right way; mark met); 6% for their breathing modes (7 values, mostly too low; 48% in changes between like cases, with 5 of 5 the right way; mark met); 51% for a shear wall's width in WS₂ (Weston et al., arXiv:1911.12664, who don't define it; 1 value, too high; mark missed); 0.3% for hexagonal layers' lattice constants, against their bulk crystals' (11 values, mostly too high; 2.2% in changes between like cases, with 53 of 53 the right way; mark met); 1.6% for the distances between layers' middles, against their bulk crystals' (13 values, mostly too high; 3.4% in changes between like cases, with 67 of 67 the right way; mark met). The marks are our own, and were set beforehand.", "Barriers and binding energies weren't checked against measurements. In an early sample of these bilayers, the bridge's energy differs from the RPA's by 6% (40 cases, and 30% at worst) in r²SCAN+rVV10, and by 77% (40 cases, mostly above, and 124% at worst) in HSE06-D3(BJ). Neither the RPA nor HSE06-D3(BJ) has its own spacings, on which that energy depends steeply.", "The LDA has no long-range dispersion. Its binding energies in an early sample of bilayers differ from r²SCAN+rVV10's by 34% (144 cases, mostly below, and 50% at worst).", "In an early sample, Quantum ESPRESSO differs from VASP by 7% (47 cases, mostly below, and at worst −9.9 against +1.9 mV) in the step, and 11% (56 cases, mostly below, and 18% at worst) in the bridge's energy. Each such percentage is the sum of the differences' sizes over the sum of the values'. A later case can differ by more than the sample's worst.", "A Janus layer's own step differs between the codes through Quantum ESPRESSO's potentials, which were made for PBE. In one MoSSe layer its step is 11% under VASP's with PseudoDojo's and 5% over with SG15's, while harder potentials move VASP's by under 2%.", "Band edges and gaps weren't checked against measurements. These methods' gaps, HSE06's included, are usually under a free layer's quasiparticle gap."], "layers_from_the_bottom": [{"layer": "WSe₂", "structure": "trigonal prismatic (H)", "r²SCAN+rVV10": {"own_lattice_constant_A": 3.303, "strain_percent": 0.0, "size_of_its_own_step_V": 0.0}}], "symmetry": "The two hollow stackings are each other's mirror images, with the same energy and opposite dipoles. So only the first is listed, and the bridge and the eclipsed stacking have no vertical dipole.", "lattice_constant_A": {"r²SCAN+rVV10": 3.303, "rev-vdW-DF2": 3.299, "optB86b-vdW": 3.297, "LDA": 3.252}, "stackings": {"first hollow": {"sites": "AbA BcB", "spacing_A": {"r²SCAN+rVV10": 3.216, "rev-vdW-DF2": 3.12, "optB86b-vdW": 3.132, "LDA": 3.015}, "potential's_step_mV": {"r²SCAN+rVV10": -54.5, "rev-vdW-DF2": -60.5, "optB86b-vdW": -57.8, "LDA": -75.3, "HSE06-D3(BJ)": -51.4}, "upward_force_left_on_the_upper_layer_eV_per_A_per_cell": {"HSE06-D3(BJ)": -0.178}, "electrons_moved_up_1e12_per_cm2": {"r²SCAN+rVV10": [1.63]}, "rise_of_the_mean_potential_at_the_atoms_between_the_layers_mV": {"r²SCAN+rVV10": -52.8, "rev-vdW-DF2": -58.2, "rev-vdW-DF2 with spin–orbit coupling": -57.5, "optB86b-vdW": -55.7, "LDA": -71.9, "HSE06": -50.2}, "shear_mode_of_rigid_layers_per_cm": {"r²SCAN+rVV10": 15.1, "optB86b-vdW": 16.0, "LDA": 18.0}, "breathing_mode_of_rigid_layers_per_cm": {"r²SCAN+rVV10": 27.0, "rev-vdW-DF2": 28.0, "optB86b-vdW": 27.7, "LDA": 28.5}, "gap_eV": {"r²SCAN+rVV10": 1.503, "rev-vdW-DF2": 1.308, "rev-vdW-DF2 with spin–orbit coupling": 1.067, "optB86b-vdW": 1.331, "LDA": 1.246, "HSE06": 1.88}, "valence_and_conduction_edges_against_the_vacuum_above_eV": {"r²SCAN+rVV10": [-5.216, -3.714], "rev-vdW-DF2": [-5.221, -3.914], "rev-vdW-DF2 with spin–orbit coupling": [-5.087, -4.019], "optB86b-vdW": [-5.184, -3.853], "LDA": [-5.206, -3.96], "HSE06": [-5.399, -3.519]}, "their_places": {"r²SCAN+rVV10": ["Γ, with 47% and 53% on the layers from the bottom", "K, with 100% and 0% on the layers from the bottom"], "rev-vdW-DF2 with spin–orbit coupling": ["K, with 1% and 99% on the layers from the bottom", "0.56 of the way from Γ to K, with 61% and 39% on the layers from the bottom"], "HSE06": ["Γ, with 47% and 53% on the layers from the bottom", "K, with 100% and 0% on the layers from the bottom"]}, "splitting_of_the_top_two_filled_levels_at_K_meV": {"r²SCAN+rVV10": 62.0, "rev-vdW-DF2": 70.0, "rev-vdW-DF2 with spin–orbit coupling": 71.0, "optB86b-vdW": 67.0, "LDA": 89.0, "HSE06": 59.0}}, "bridge": {"sites": "midway between the hollows", "energy_over_the_first_hollow_meV_per_cell": {"r²SCAN+rVV10": 17.53, "LDA": 22.56, "HSE06-D3(BJ)": 31.8}, "spacing_A": {"r²SCAN+rVV10": 3.316, "LDA": 3.152}, "upward_force_left_on_the_upper_layer_eV_per_A_per_cell": {"HSE06-D3(BJ)": -0.165}}, "eclipsed": {"sites": "AbA AbA", "energy_over_the_first_hollow_meV_per_cell": {"r²SCAN+rVV10": 86.33, "LDA": 89.28, "HSE06-D3(BJ)": 156.3}, "spacing_A": {"r²SCAN+rVV10": 3.784, "rev-vdW-DF2": 3.715, "optB86b-vdW": 3.72, "LDA": 3.711}, "upward_force_left_on_the_upper_layer_eV_per_A_per_cell": {"HSE06-D3(BJ)": -0.133}}}, "sliding_between_the_hollows": {"change_in_the_step_from_the_first_to_the_second_mV": {"r²SCAN+rVV10": 108.9, "rev-vdW-DF2": 120.9, "optB86b-vdW": 115.7, "LDA": 150.5, "HSE06-D3(BJ)": 102.9}, "half_the_change_in_polarisation_pC_per_m": {"r²SCAN+rVV10": 0.482, "rev-vdW-DF2": 0.535, "optB86b-vdW": 0.512, "LDA": 0.666, "HSE06-D3(BJ)": 0.455}, "methods_agree_on_that_change's_sign": "yes", "barrier_from_the_lower_hollow_meV_per_cell": {"r²SCAN+rVV10": 17.53, "LDA": 22.56}, "barrier_from_the_lower_hollow_meV_per_A2": {"r²SCAN+rVV10": 1.855, "LDA": 2.462}, "largest_shear_stress_out_of_the_lower_hollow_MPa": {"r²SCAN+rVV10": 489.0, "LDA": 668.0}}, "lone_wall_between_opposite_domains": {"model": "These are worked out from each method's sliding curve and the layer's stiffness, by the continuum Frenkel–Kontorova model of two flat sheets that share the strain, and not from a cell with a wall in it. A shear wall runs along the slip, and a tensile one across it. The width is the slip over its steepest gradient.", "layer's_C11_and_C12_N_per_m": {"r²SCAN+rVV10": [132.2, 25.9], "rev-vdW-DF2": [124.9, 22.6], "optB86b-vdW": [125.7, 22.8], "LDA": [133.7, 23.4]}, "shear_wall's_energy_eV_per_nm": {"r²SCAN+rVV10": 0.995, "optB86b-vdW": 1.029, "LDA": 1.163}, "shear_wall's_width_nm": {"r²SCAN+rVV10": 4.03, "optB86b-vdW": 3.78, "LDA": 3.51}, "tensile_wall's_energy_eV_per_nm": {"r²SCAN+rVV10": 1.57, "optB86b-vdW": 1.608, "LDA": 1.811}, "tensile_wall's_width_nm": {"r²SCAN+rVV10": 6.36, "optB86b-vdW": 5.91, "LDA": 5.47}}, "r²SCAN+rVV10_along_the_long_diagonal": {"shift_from_the_eclipsed_stacking_A": [0.0, 0.954, 1.907, 2.384, 2.861], "energy_meV_per_cell": [86.33, 53.19, 0.0, 9.9, 17.53], "spacing_A": [3.784, 3.547, 3.216, 3.268, 3.316], "potential's_step_mV": [0.0, -9.5, -54.5, -35.7, 0.0]}, "r²SCAN+rVV10_structure_in_the_first_hollow": {"cell_A": [[2.8606, -1.6516, 0.0], [2.8606, 1.6516, 0.0], [0.0, 0.0, 24.0]], "fractional_positions": {"Se": "0.0000 0.0000 0.2942; 0.0000 0.0000 0.4330; 0.3333 0.3333 0.5670; 0.3333 0.3333 0.7058", "W": "0.3333 0.3333 0.3636; 0.6667 0.6667 0.6364"}}, "run_times": ["r²SCAN+rVV10 relaxation in VASP, 5 runs (3 to 6 atoms): 39 to 229 s each on 8 vCPUs (AMD EPYC).", "r²SCAN+rVV10 relaxation in VASP, 6 runs (3 to 6 atoms): 107 to 555 s each on 16 vCPUs (AMD EPYC, Intel Xeon).", "r²SCAN+rVV10 single point and bands in VASP (6 atoms): 108 s on 16 vCPUs (AMD EPYC).", "r²SCAN+rVV10 single points in VASP (6 atoms): 315 s on 8 vCPUs (AMD EPYC).", "rev-vdW-DF2 relaxation in VASP, 9 runs (3 to 6 atoms): 21 to 372 s each on 8 vCPUs (AMD EPYC, Intel Xeon).", "rev-vdW-DF2 single point and bands in VASP (6 atoms): 71 s on 8 vCPUs (AMD EPYC).", "rev-vdW-DF2 single point and bands with spin–orbit coupling in VASP (6 atoms): 229 s on 16 vCPUs (AMD EPYC).", "rev-vdW-DF2 single points in VASP (6 atoms): 195 s on 8 vCPUs (AMD EPYC).", "optB86b-vdW relaxation in VASP, 9 runs (3 to 6 atoms): 24 to 243 s each on 8 vCPUs (AMD EPYC, Intel Xeon).", "optB86b-vdW single point and bands in VASP (6 atoms): 69 s on 8 vCPUs (AMD EPYC).", "optB86b-vdW single points in VASP (6 atoms): 149 s on 8 vCPUs (AMD EPYC).", "LDA relaxation in VASP, 9 runs (3 to 6 atoms): 11 to 284 s each on 8 vCPUs (AMD EPYC, Intel Xeon).", "LDA single point and bands in VASP (6 atoms): 57 s on 8 vCPUs (AMD EPYC).", "LDA single points in VASP (6 atoms): 113 s on 8 vCPUs (AMD EPYC).", "HSE06-D3(BJ) single point in VASP, 3 runs (6 atoms): 434 to 1,181 s each on 32 vCPUs (AMD EPYC).", "r²SCAN+rVV10 single points with spin in VASP (6 atoms): 380 s on 8 vCPUs (AMD EPYC).", "r²SCAN+rVV10 single points of the layers, together and alone, in VASP (6 atoms): 215 s on 8 vCPUs (Intel Xeon)."]}